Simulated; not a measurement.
{"formula": "Mn4N", "space_group": "Pm-3m", "property": "thermal expansion", "method": {"name": "the quasi-harmonic approximation to first order (Grüneisen's relation), by finite displacements in r²SCAN", "program": "The DFT code for the forces and stresses, with our own scripts for the phonons and their sums", "known_error": "In our test of r²SCAN on 24 metals, mostly elements, the mean coefficient near 300 K was typically 10% from the measured one, and nine in ten were within 27%."}, "notes": ["The phonons are frozen waves at 5 special wavevectors, in supercells of up to 20 atoms, with the crystal pulled and pushed by up to 0.8%.", "The modes and the stiffness are kept as at 0 K, so above 300 K a real crystal's coefficient usually rises further than these do.", "The full quasi-harmonic approximation, which lets the crystal soften as it swells and here, as a simplification, takes each frequency as a straight line in the strain, is no surer than the first order.", "The listed modes are at the volume of 0 K, and their Grüneisen parameters are for pressure from all sides. A single mode's is less sure than a group's, above all at a low frequency.", "Left out are defects, melting and other changes of phase, and any anharmonicity beyond the modes' shift with strain.", "The spins are held in their order of 0 K at every temperature, so the change of volume as that order is lost, as in Invar, is left out too, as is their heat capacity.", "In our test the first-order coefficient in plain r²SCAN was 15% too low for Ti, and 11% for Cu.", "In our test of r²SCAN on magnetic metals, the mean coefficient was 1% too high for Fe, 18% too high for Co, 19% too low for Ni (against values from memory), and 2.4 times the measured one for Cr, which is near its Néel point.", "A mean coefficient is over the directions, and at one temperature unless a range is named. The bulk moduli are Reuss's bound. Those at 0 and 300 K are the static lattice's at those temperatures' volumes, so they have only the softening that comes from swelling. The modes are grouped by frequency, and their Grüneisen parameters are weighted by heat capacity. Those, the thermal pressures and any compliances are at the volume of 0 K with zero-point motion, and the mean coefficient is the thermal pressure over three times the modulus there.", "Wavevectors q are in the reciprocal axes of the conventional cell.", "The remaining notes are on the crystal's structure and ground state.", "r²SCAN can give a metal moments that are too large, or that the real one lacks, and can choose the wrong order.", "r²SCAN's large moments on Mn made several metals' volumes over 5% too large in our tests."], "caution": "The crystal's structure or ground state is in some doubt; see the notes after the results.", "structure": {"cell": {"a": 3.973}, "sites": [["Mn", "1a", 0, 0, 0], ["Mn", "3c", 0, 0.5, 0.5], ["N", "1b", 0.5, 0.5, 0.5]], "relaxed_in": "r²SCAN", "starting_structure": "a calculated one from the Materials Project"}, "values": {"mean_linear_expansion_at_300_K_1e-6_per_K": 7.5, "mean_linear_expansion_by_temperature_1e-6_per_K": {"100 K": 3.5, "200 K": 6.2, "300 K": 7.5, "400 K": 8.2, "500 K": 8.6, "700 K": 9.0, "1000 K": 9.3, "1300 K": 9.4}, "mean_linear_expansion_from_300_to_1000_K_1e-6_per_K": 8.8, "fully_quasi_harmonic_expansion_at_300_K_1e-6_per_K": 7.8, "mean_gruneisen_parameter_at_300_K": 1.05, "mean_frequency_by_third_of_the_modes_cm-1": {"lowest": 131, "middle": 193, "highest": 454}, "gruneisen_parameter_by_third_of_the_modes": {"lowest": 0.6, "middle": 1.1, "highest": 1.7}, "part_of_mean_expansion_by_third_of_the_modes_1e-6_per_K": {"lowest": 1.5, "middle": 2.8, "highest": 3.1}, "thermal_pressure_at_300_K_MPa_per_K": 3.0, "zero_point_swelling_percent_of_volume": 0.64, "volume_at_300_K_Å3_per_atom": 12.67, "density_at_300_K_g_per_cm3": 6.13, "static_bulk_modulus_GPa": 136, "bulk_modulus_at_0_K_GPa": 132, "bulk_modulus_at_300_K_GPa": 131, "heat_capacity_at_constant_pressure_at_300_K_J_per_K_mol_atoms": 21.9, "specific_heat_at_300_K_J_per_g_K": 0.468, "electrons_part_of_heat_capacity_J_per_K_mol_atoms": 0.3, "calculated_wavevectors": [{"at": "q = (1/4, 0, 0)", "percent_of_zone": 12.5, "modes_as_cm-1_and_gruneisen_parameter": [[74, 0.6], [74, 0.6], [118, 1.4], [159, 0.6], [162, 0.8], [162, 0.8], [179, 1.38], [180, 1.13], [180, 1.13], [221, 0.57], [221, 0.57], [257, 1.25], [585, 1.76], [591, 1.71], [591, 1.71]]}, {"at": "q = (1/4, 1/4, 0)", "percent_of_zone": 25.0, "modes_as_cm-1_and_gruneisen_parameter": [[100, 0.6], [101, 0.8], [144, 0.4], [149, 1.2], [160, 1.0], [167, 0.7], [176, 1.19], [181, 1.41], [195, 1.13], [212, 0.66], [236, 1.3], [272, 1.3], [580, 1.78], [581, 1.76], [590, 1.73]]}, {"at": "q = (1/2, 1/4, 0)", "percent_of_zone": 25.0, "modes_as_cm-1_and_gruneisen_parameter": [[116, -0.1], [137, 0.7], [140, 0.9], [145, 0.6], [152, 0.9], [174, 1.41], [176, 1.22], [184, 1.17], [198, 0.64], [207, 1.09], [236, 1.54], [298, 1.66], [574, 1.76], [577, 1.78], [588, 1.76]]}, {"at": "q = (1/2, 1/4, 1/4)", "percent_of_zone": 25.0, "modes_as_cm-1_and_gruneisen_parameter": [[117, 0.0], [118, -0.2], [129, 0.5], [150, 0.9], [151, 0.9], [168, 1.2], [196, 1.38], [208, 1.12], [213, 1.27], [224, 1.53], [240, 1.64], [312, 1.66], [570, 1.8], [574, 1.8], [577, 1.8]]}, {"at": "q = (1/2, 1/2, 1/4)", "percent_of_zone": 12.5, "modes_as_cm-1_and_gruneisen_parameter": [[102, -0.8], [119, -0.1], [119, -0.1], [152, 0.8], [152, 0.8], [160, 1.0], [212, 1.26], [212, 1.26], [226, 1.22], [226, 1.7], [259, 2.11], [337, 1.72], [566, 1.81], [566, 1.81], [574, 1.82]]}]}, "measured": ["Measured: density 6.789 g/cm³ (X-ray density).", "Measured: heat capacity 31.254 cal/(mol K) (298 K).", "Measured: heat capacity 30.26 cal/(mol K), or 25.32 J/(K·mol of atoms) (293 K).", "Measured: volume 11.57 Å³/atom (diffraction)."], "ground_state": {"method": "r²SCAN", "program": "dft", "energy_above_hull_meV_per_atom": 0, "magnetic_order": "ferrimagnetic"}, "notes_on_the_results": {"notes": ["As a check, a set that samples the zone more coarsely (2 special wavevectors, in supercells of up to 20 atoms) gives a mean coefficient of 7.7 × 10⁻⁶/K and a mean Grüneisen parameter of 1.07, both at 300 K. Both sets were chosen by the learned potential PET-OMat, which gives 29.1 × 10⁻⁶/K for the mean coefficient at 300 K, on a structure that the potential relaxed and DFT didn't.", "In the coarser set of wavevectors, the Grüneisen parameters of the groups of modes differ by up to 0.05, and their mean frequencies by up to 1%.", "Modes with a negative Grüneisen parameter cancel 1% of what the rest adds to the mean coefficient. In the coarser set that share is 1%.", "In DFT the crystal has no imaginary mode at the wavevectors that were calculated for these numbers, near the volume that zero-point motion gives it. The electrons are smeared by 0.25 eV, which can hide an instability that comes from states near the Fermi level. The crystal is stable throughout the zone in the learned potential PET-OMat, on a structure that the potential relaxed and DFT didn't.", "A separate calculation of its harmonic spectrum, by frozen waves, found no imaginary mode at its own wavevectors.", "The remaining notes are on the crystal's structure and ground state.", "Learned potentials relaxed some other structures of this formula and put them higher, and DFT didn't calculate them, so one may still be lower."]}, "run_times": {"this_property": ["The learned potential PET-OMat, relaxation, and quasi-harmonic phonons in supercells (5-atom unit cell): 23 s on 4 vCPUs (Intel Xeon).", "r²SCAN single point, 6 runs (5 atoms, 1,372 k-points, spin-polarised): 20 to 23 s each on 4 vCPUs (Intel Xeon), summing to 2.1 min.", "r²SCAN single point, 26 runs (20 atoms, spin-polarised): from 62 s (120 k-points) to 1.9 min (112 k-points) on 16 vCPUs (Intel Xeon), summing to 35 min.", "Together these used 9.4 vCPU-hours."]}}